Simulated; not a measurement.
{"formula": "La3ScZn4", "space_group": "P4/mmm", "property": "electric field gradients and quadrupole couplings", "method": {"name": "r²SCAN", "program": "dft", "known_error": "In our tests on 74 crystals, none a known magnet or with a U, 83 quadrupole couplings lay typically 10% from the measured ones, but small ones can be far off, and in four salts with nearly degenerate d orbitals Fe's Mössbauer splittings were mostly 1.6 to 3 times too large."}, "notes": ["The gradients are for atoms at rest. Vzz is the tensor's principal value of largest size. A coupling is the size of eQVzz/h, for the isotope's tabulated quadrupole moment Q (Stone, IAEA, INDC(NDS)-0833, 2021). A site's number counts its element's sites in the structure's order.", "The gradients are those of the magnetic state, whose order, uneven filling of the orbitals or slight distortion can give a site a gradient or an asymmetry that the structure's symmetry forbids. Where it makes a site's atoms differ, the largest is given. An NQR line leaves out the hyperfine field of that order, which would split it."], "caution": "Some of these results are doubtful; see the notes after them.", "values": {"sites": {"La1": {"Vzz_1e21_V_per_m2": -6.1, "asymmetry": 0.0, "isotope": "139La", "quadrupole_coupling_size_MHz": 30.4, "highest_NQR_line_MHz": 6.51}, "La2": {"Vzz_1e21_V_per_m2": -7.51, "asymmetry": 0.0, "isotope": "139La", "quadrupole_coupling_size_MHz": 37.4, "highest_NQR_line_MHz": 8.01}, "Sc": {"Vzz_1e21_V_per_m2": 2.12, "asymmetry": 0.0, "Vzz_axis": "along c", "isotope": "45Sc", "quadrupole_coupling_size_MHz": 11.3, "highest_NQR_line_MHz": 2.42}, "Zn1": {"Vzz_1e21_V_per_m2": -0.6, "asymmetry": 0.0, "isotope": "67Zn", "quadrupole_coupling_size_MHz": 1.76, "highest_NQR_line_MHz": 0.529}, "Zn2": {"Vzz_1e21_V_per_m2": -1.74, "asymmetry": 0.0, "isotope": "67Zn", "quadrupole_coupling_size_MHz": 5.15, "highest_NQR_line_MHz": 1.54}}}, "structure": {"cell": {"a": 3.599, "c": 14.976}, "sites": [["La", "1a", 0, 0, 0], ["La", "2g", 0, 0, 0.2647], ["Sc", "1b", 0, 0, 0.5], ["Zn", "2h", 0.5, 0.5, 0.1311], ["Zn", "2h", 0.5, 0.5, 0.4059]], "relaxed_in": "r²SCAN", "starting_structure": "a calculated one from the Alexandria database"}, "ground_state": {"method": "r²SCAN", "program": "dft", "energy_above_hull_meV_per_atom": 33, "magnetic_order": "ferromagnetic", "kind_of_order_is_decided_in_this_method": false}, "notes_on_the_results": {"notes": ["At La1, La2, Zn1 and Zn2, a coarser mesh of k-points may change the gradient by up to a quarter, or by 0.04 × 10²¹ V/m² where it is small.", "The remaining notes are on the crystal's structure and ground state.", "The magnetic order is undecided, since the lowest states are too close to rank with confidence. DFT often gives a metal weak moments that the real one lacks, so this one's may not be real."]}, "run_times": {"this_property": ["r²SCAN single point with electric field gradients, 2 runs (8 atoms, spin-polarised): 51 s (972 k-points) and 71 s (2,048 k-points) on 16 vCPUs (AMD EPYC)."]}}